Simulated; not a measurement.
{"formula": "Sc6AsO12", "space_group": "R-3", "property": "magnetocrystalline anisotropy and orbital moments", "method": {"name": "r²SCAN with spin–orbit coupling, by second variation with a local stand-in for r²SCAN's exchange–correlation kernel in the spins' response", "program": "dft", "known_error": "On 20 ferromagnetic metals in our tests, given their measured structures and orders, it had the measured easy direction for 15 and the anisotropy constant within a factor of two for 10, but another order can reverse its sign."}, "notes": ["These values belong to the calculated collinear order, which may well not be the real one, and another order would have others.", "The finest k-mesh has 1,408 points, with 119 empty bands and a smearing of 0.1 eV.", "An element's sites are numbered as they come in the structure.", "The remaining notes are on the crystal's structure and ground state.", "r²SCAN can give a metal moments that are too large, or that the real one lacks, and can choose the wrong order."], "caution": "The crystal's structure or ground state is in some doubt; see the notes after the results.", "values": {"anisotropy_constant_MJ_per_m3": null}, "structure": {"cell": {"a": 9.1, "c": 8.654}, "sites": [["Sc", "18f", 0.0471, 0.2598, 0.6485], ["As", "3a", 0, 0, 0], ["O", "18f", 0.0319, 0.2208, 0.3989], ["O", "18f", 0.0398, 0.1886, 0.8877]], "relaxed_in": "r²SCAN", "starting_structure": "a calculated one from the Alexandria database"}, "ground_state": {"method": "r²SCAN", "program": "dft", "energy_above_hull_meV_per_atom": 63, "magnetic_order": "ferromagnetic"}, "notes_on_the_results": {"notes": ["None of the figures below is given as a value, since it is an oxide or a halide that comes out as a metal, which is often false and then spoils the anisotropy.", "Spin–orbit coupling is added to the collinear state by second variation. In r²SCAN the spin moments within atomic spheres are O1 0.14 μB. The net spin moment gives μ₀M = 0.06 T.", "The easy axis comes out as c. Spins at right angles to it, along a, cost 0.0001 meV per magnetic atom more, so K = 0.0006 MJ/m³, to within about 0.0076 from the k-points and their smearing.", "Orbital moments within atomic spheres are all under 0.002 μB.", "The remaining notes are on the crystal's structure and ground state.", "The ground state's Fermi level lies about 0.1 eV below a gap of about 4.2 eV, with 1 hole between them for every 19 atoms. The crystal's carriers and moments are those of holes in its anions' p bands. A functional without exact exchange spreads such holes too far, and so can a hybrid on the same symmetric structure. A real crystal would probably trap them, on single anions or in bonds between two, and not be a magnetic metal."]}, "run_times": {"this_property": ["r²SCAN single point with force-theorem magnetic anisotropy, 2 runs (19 atoms, 176 k-points, spin-polarised): 38 s and 2.2 min (1,408-point k-mesh for the non-self-consistent bands) on 16 vCPUs (AMD EPYC).", "pymatgen, Ewald sums of magnetic dipoles: 2 s on 4 vCPUs (AMD EPYC).", "Together these used 45 vCPU-minutes."]}}